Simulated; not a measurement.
{"formula": "CuNi2Ti3(PO4)6", "space_group": "P1", "property": "orbital make-up of the electronic states", "method": {"name": "r²SCAN+U (U = 3 eV on Cu, 2.4 eV on Ni and 1.4 eV on Ti), with Löwdin's projections of the states", "program": "our DFT code", "known_error": "In our tests on eleven compounds of Cr to Ni, VASP's U, which acts on other orbitals than our DFT code's, gave the d states 1 to 9 points more of the valence edge, in one made the lowest empty state another band's, and moved the d states' centre up by up to 0.4 eV and the anion's p down by up to 0.6 in the five where those were compared, while another choice of orbitals often changes a share by 10 to 60% of itself."}, "notes": ["Our DFT code projects the states on free atoms' orbitals, made orthogonal by Löwdin's method, and our own script averages over energy, so counts and shares are approximate.", "A shell's centre is the mean energy of the middle 80% of its filled states, over all its element's atoms, and its marks are the means around their 10% and 90% points. Its count includes its share of the bonds, so a formally empty shell has one too.", "What a shell has below the lowest energy that is counted, as in the 2s bands of N, O and F, is left out, so its count can be short.", "Energies are from the valence-band top, and states are counted down to −12 eV. A shell may have gaps between its marks, so its centre is a mean and needn't be a level. Weight in a distant band can pull a mark far out, and the centre too.", "The U lowers the filled states of the shell that it acts on and raises the empty ones, so these figures depend on its size.", "The shares of the highest filled and the lowest empty state are means over any states that are degenerate with them. Those within 0.3 eV can differ, since a flatter band nearby can outweigh that state.", "The rest of the states lies in shells that aren't named, such as most elements' outer s, or in no orbital, as between the atoms. Most metals' empty p shells aren't projected on, so their neighbours' counts and shares take in part of that weight.", "The remaining notes are on the crystal's structure and ground state.", "In our tests on ten oxides and oxychlorides of divalent Cu, the gap in r²SCAN with a U missed measured ones by 0.4 eV on average, and was from 1.0 too narrow to 0.4 too wide.", "r²SCAN+U can choose the wrong magnetic order, or give one to a crystal that really has none.", "Where Cu is beyond divalent, the gap and the moments can be false: r²SCAN with a U gave both to LaCuO₃, whose films are paramagnetic metals (Wang et al., arXiv:2504.07369, 2025).", "With a U, an order of the d orbitals can distort a crystal far more than it really does."], "caution": "The crystal's structure or ground state is in some doubt; see the notes after the results.", "values": {"filled_shells": {"Cu 3d": {"electrons_per_atom": 9.1, "centre_eV": -3.17, "lower_mark_eV": -5.7, "upper_mark_eV": -0.8}, "Ni 3d": {"electrons_per_atom": 8.2, "centre_eV": -3.51, "lower_mark_eV": -6.0, "upper_mark_eV": -2.0}, "Ti 3d": {"electrons_per_atom": 1.9, "centre_eV": -4.79, "lower_mark_eV": -8.1, "upper_mark_eV": -1.9}, "P 3p": {"electrons_per_atom": 1.0, "centre_eV": -5.94, "lower_mark_eV": -7.3, "upper_mark_eV": -2.9}, "O 2p": {"electrons_per_atom": 5.0, "centre_eV": -3.72, "lower_mark_eV": -7.4, "upper_mark_eV": -1.2}}, "shares_within_0.3_eV_of_the_valence_band_top_percent": {"O 2p": 48, "Cu 3d": 44, "P 3p": 2, "Ti 3d": 1, "Ni 3d": 1, "the rest": 5}, "shares_within_0.3_eV_of_the_conduction_band_bottom_percent": {"Ti 3d": 72, "O 2p": 11, "Cu 3d": 8, "Ni 3d": 2, "P 3p": 2, "the rest": 4}, "shares_of_the_highest_filled_state_percent": {"O 2p": 49, "Cu 3d": 44, "P 3p": 1, "Ni 3d": 1, "the rest": 4}, "shares_of_the_lowest_empty_state_percent": {"Ti 3d": 86, "O 2p": 7, "P 3p": 1, "the rest": 6}, "other_spins_edge_below_the_valence_band_top_eV": 0.39, "other_spins_edge_above_the_conduction_band_bottom_eV": 0.01, "top_and_bottom_have_opposite_spins": true}, "structure": {"cell": {"a": 8.351, "b": 8.369, "c": 8.441, "alpha": 61.26, "beta": 60.98, "gamma": 61.68}, "sites": [["Cu", "1a", 0, 0, 0], ["Ni", "1a", 0.3601, 0.3624, 0.3524], ["Ni", "1a", 0.8618, 0.8658, 0.8522], ["Ti", "1a", 0.2132, 0.2173, 0.2041], ["Ti", "1a", 0.5057, 0.506, 0.4946], ["Ti", "1a", 0.7162, 0.7198, 0.7084], ["P", "1a", 0.1073, 0.81, 0.3966], ["P", "1a", 0.3137, 0.6097, 0.8962], ["P", "1a", 0.3998, 0.1085, 0.8063], ["P", "1a", 0.6098, 0.9113, 0.3057], ["P", "1a", 0.8097, 0.4067, 0.0952], ["P", "1a", 0.9052, 0.317, 0.5972], ["O", "1a", 0.0461, 0.8304, 0.2484], ["O", "1a", 0.1055, 0.3052, 0.4377], ["O", "1a", 0.1212, 0.7616, 0.8936], ["O", "1a", 0.1766, 0.9773, 0.3426], ["O", "1a", 0.2418, 0.0457, 0.8432], ["O", "1a", 0.2678, 0.6123, 0.4284], ["O", "1a", 0.3009, 0.4504, 0.0942], ["O", "1a", 0.3561, 0.1783, 0.9671], ["O", "1a", 0.3847, 0.5243, 0.7393], ["O", "1a", 0.4273, 0.2684, 0.6073], ["O", "1a", 0.4491, 0.1081, 0.2913], ["O", "1a", 0.4747, 0.6806, 0.8532], ["O", "1a", 0.5294, 0.7533, 0.3619], ["O", "1a", 0.5995, 0.9502, 0.7966], ["O", "1a", 0.6115, 0.4324, 0.2599], ["O", "1a", 0.6716, 0.8667, 0.4708], ["O", "1a", 0.753, 0.38, 0.5085], ["O", "1a", 0.7703, 0.9136, 0.113], ["O", "1a", 0.8026, 0.608, 0.9388], ["O", "1a", 0.8353, 0.2586, 0.0292], ["O", "1a", 0.8568, 0.4825, 0.663], ["O", "1a", 0.9027, 0.1251, 0.7505], ["O", "1a", 0.9467, 0.8074, 0.5956], ["O", "1a", 0.9768, 0.3547, 0.1625]], "relaxed_in": "r²SCAN+U (U = 3 eV on Cu, 2.4 eV on Ni and 1.4 eV on Ti)", "starting_structure": "a calculated one from the Materials Project"}, "ground_state": {"method": "r²SCAN+U", "program": "our DFT code", "energy_above_hull_meV_per_atom": 36, "magnetic_order": "ferromagnetic", "kind_of_order_is_decided_in_this_method": false}, "notes_on_the_results": {"notes": ["The remaining notes are on the crystal's structure and ground state.", "The crystal's relaxation began in space group R3 with 36 atoms in the primitive cell, and didn't keep that symmetry.", "The magnetic order is undecided, since the lowest states are too close to rank with confidence.", "The electrons with a U may settle in several states, and this is the lowest that a search found in this cell."]}, "run_times": {"this_property": ["Our DFT code, r²SCAN+U single point with density of states (36 atoms, 4×4×4 k-mesh, 8×8×8 k-mesh for the density of states, spin-polarised): 10 min on 16 vCPUs (AMD EPYC)."]}}